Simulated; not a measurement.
{"series": "2 H, at the vacancy that O143 leaves in a stack of SiO₂ on relaxed Si₀.₇₅Ge₀.₂₅(001), and in stacks of the same bonding, by the channel's share of Ge", "what_changes": "the channel's share of Ge", "about": "These values are gathered from the members' own records, and the series may have further members that aren't given here. A pair of members is compared in the methods that have both. The methods disagree on it if two put it in opposite orders, each by more than any stated margin, and it's otherwise too close to tell if one is within that margin. Signs are counted likewise. A percentage is null where the mean size is within the margin. Agreement between methods doesn't show that they're right.", "quantities": [{"quantity": "the binding energy against the free atoms or radicals, in eV, with the Fermi level at mid-gap in the material that each member names", "methods_and_checks": [{"for": ["50%: a vacancy of O, with Si₀.₅Ge₀.₅"], "about": "Plane-wave PAW DFT, with waves that fade out about a cutoff of 510 eV and end at 561, the one k-point (¼, ¼, ¼) and 0.01 eV of Gaussian smearing. The meta-GGA r²SCAN and the screened hybrid HSE06 each relaxed all the atoms, at a fixed lattice. The learned potential PET-MAD proposed the forms. Each defect is in its lowest held charge, and a group such as OH is whole unless a note says otherwise. A layer's band edges are calculated apart, in the same functional on a k-mesh, and lined up by the potential at its inner atoms. They are the bulk material's, and lack a thin layer's confinement, though a monolayer's are those of the lone sheet. A crystal's have r²SCAN's shift from spin–orbit coupling, which nothing else has, and a glass's lie in the tails of its bands. Against 10 measured activation energies of H₂'s reaction with dangling bonds and of the H's loss, with zero-point terms, HSE06 was 0.35 eV off on average (16% of their size). That missed our marks, but beat predicting no change between like cases. The others' mean misses were: HISS 0.36 eV (17%), r²SCAN 0.39 eV (18%). At the Si and Ge of a channel, its barriers counted from H₂ in the gas were on average 0.33 eV too low (21%), and its energies to free an H atom 0.48 eV too high (18%). Some of the measured barriers count from H₂ dissolved in the oxide, which could move that first error by 0.1 eV (6%) either way. Those are all in Si, SiGe, SiC or SiO₂, and no other material's, passivant's or step's energy was checked. r²SCAN's anharmonic X–H stretches were on average 2.6% from 12 measured ones, some of them on free surfaces. That failed our check, as it did no better between like cases than predicting no change. Against 10 measured levels of dangling bonds at Si and SiC under SiO₂, HSE06 was 0.58 eV off on average (28% of the gap). That failed our check, as it did no better between like cases than predicting no change. On Si its +1/0 levels were on average 0.31 eV too low (28%), and its 0/−1 levels 0.13 eV too high (12%). On SiC those of a C adatom over a second-layer C, which may not be the measured centre, were 2.01 eV too high (62%). Against 46 measured levels of main-group defects in bulk crystals, placed in the middle of such stacks' channels, HSE06 gave a value for 43, and was 0.13 eV off on average (7% of the gap). That missed our marks, but beat predicting no change between like cases. Against 24 measured levels of transition metals placed likewise, HSE06 was 0.18 eV off on average (13% of the gap). That passed our check. Against 9 measured levels in insulators, which are less surely assigned, HSE06 gave a value for 7, and was 0.54 eV off on average (8% of the insulator's calculated gap), mostly too low. That missed our marks, but beat predicting no change between like cases. Against 36 measured valence offsets at insulators, HSE06 was 0.73 eV off on average (36% of their size), mostly too low. That missed our marks, but beat predicting no change between like cases. HSE06's isotropic hyperfine couplings were a median of 22% from 9 measured ones. That missed our marks, but beat predicting no change between like cases. For SiO₂ on relaxed Si₀.₅Ge₀.₅(001), the HSE06 barrier for electrons from Si₀.₅Ge₀.₅ into amorphous SiO₂, as a mean over its interfaces, is 0.82 eV (27%) under one laboratory's measurement. "}, {"for": ["75%: a vacancy of O, with Si₀.₂₅Ge₀.₇₅"], "about": "Plane-wave PAW DFT, with waves that fade out about a cutoff of 510 eV and end at 561, the one k-point (¼, ¼, ¼) and 0.01 eV of Gaussian smearing. The meta-GGA r²SCAN and the screened hybrid HSE06 each relaxed all the atoms, at a fixed lattice. The learned potential PET-MAD proposed the forms. Each defect is in its lowest held charge, and a group such as OH is whole unless a note says otherwise. A layer's band edges are calculated apart, in the same functional on a k-mesh, and lined up by the potential at its inner atoms. They are the bulk material's, and lack a thin layer's confinement, though a monolayer's are those of the lone sheet. A crystal's have r²SCAN's shift from spin–orbit coupling, which nothing else has, and a glass's lie in the tails of its bands. Against 10 measured activation energies of H₂'s reaction with dangling bonds and of the H's loss, with zero-point terms, HSE06 was 0.35 eV off on average (16% of their size). That missed our marks, but beat predicting no change between like cases. The others' mean misses were: HISS 0.36 eV (17%), r²SCAN 0.39 eV (18%). At the Si and Ge of a channel, its barriers counted from H₂ in the gas were on average 0.33 eV too low (21%), and its energies to free an H atom 0.48 eV too high (18%). Some of the measured barriers count from H₂ dissolved in the oxide, which could move that first error by 0.1 eV (6%) either way. Those are all in Si, SiGe, SiC or SiO₂, and no other material's, passivant's or step's energy was checked. r²SCAN's anharmonic X–H stretches were on average 2.6% from 12 measured ones, some of them on free surfaces. That failed our check, as it did no better between like cases than predicting no change. Against 10 measured levels of dangling bonds at Si and SiC under SiO₂, HSE06 was 0.58 eV off on average (28% of the gap). That failed our check, as it did no better between like cases than predicting no change. On Si its +1/0 levels were on average 0.31 eV too low (28%), and its 0/−1 levels 0.13 eV too high (12%). On SiC those of a C adatom over a second-layer C, which may not be the measured centre, were 2.01 eV too high (62%). Against 46 measured levels of main-group defects in bulk crystals, placed in the middle of such stacks' channels, HSE06 gave a value for 43, and was 0.13 eV off on average (7% of the gap). That missed our marks, but beat predicting no change between like cases. Against 24 measured levels of transition metals placed likewise, HSE06 was 0.18 eV off on average (13% of the gap). That passed our check. Against 9 measured levels in insulators, which are less surely assigned, HSE06 gave a value for 7, and was 0.54 eV off on average (8% of the insulator's calculated gap), mostly too low. That missed our marks, but beat predicting no change between like cases. Against 36 measured valence offsets at insulators, HSE06 was 0.73 eV off on average (36% of their size), mostly too low. That missed our marks, but beat predicting no change between like cases. HSE06's isotropic hyperfine couplings were a median of 22% from 9 measured ones. That missed our marks, but beat predicting no change between like cases. For SiO₂ on relaxed Si₀.₂₅Ge₀.₇₅(001), the HSE06 barrier for electrons from Si₀.₂₅Ge₀.₇₅ into amorphous SiO₂, as a mean over its interfaces, is 0.81 eV (26%) under one laboratory's measurement. On SiO₂ on relaxed Si₀.₂₅Ge₀.₇₅(001): The alloy's order has two planes of pure Ge and two of half Ge in turn, which a trend with depth will follow."}], "members": [{"member": "50%: a vacancy of O, with Si₀.₅Ge₀.₅", "note": "In HSE06's charge +2 the passivant has left the vacancy's neighbours, and bonds only to O150 and O201. That charge's energies and levels are those of the open vacancy with the passivant beside it. In HSE06's charge +1 the passivant has left the vacancy's neighbours, and bonds only to O150 and O201. That charge's energies and levels are those of the open vacancy with the passivant beside it.", "HSE06": 4.48, "HISS": 4.59, "r²SCAN": 4.64}, {"member": "75%: a vacancy of O, with Si₀.₂₅Ge₀.₇₅", "note": "In HSE06's charge +2 the passivant has left the vacancy's neighbours, and bonds only to O150 and O201. That charge's energies and levels are those of the open vacancy with the passivant beside it. In HSE06's charge +1 the passivant has left the vacancy's neighbours, and bonds only to O150 and O201. That charge's energies and levels are those of the open vacancy with the passivant beside it.", "HSE06": 4.53, "HISS": 4.65, "r²SCAN": 4.69}], "agreement": {"margin": 0.05, "all methods": {"on_each_member's_sign": {"agree": 2, "disagree": 0}, "on_each_pair's_order": {"agree": 0, "disagree": 0, "too_close_to_tell": 1}}, "HISS against HSE06": {"on_each_member's_sign": {"agree": 2, "disagree": 0}, "on_each_pair's_order": {"agree": 0, "disagree": 0, "too_close_to_tell": 1}, "mean_difference": 0.115, "mean_absolute_difference_as_percent_of_the_mean_size": 2.6, "mean_absolute_difference_in_changes_between_members_as_percent_of_their_mean_size": null}, "r²SCAN against HSE06": {"on_each_member's_sign": {"agree": 2, "disagree": 0}, "on_each_pair's_order": {"agree": 0, "disagree": 0, "too_close_to_tell": 1}, "mean_difference": 0.16, "mean_absolute_difference_as_percent_of_the_mean_size": 3.6, "mean_absolute_difference_in_changes_between_members_as_percent_of_their_mean_size": null}}}, {"quantity": "the energy that passivation takes up, in eV, with atoms exchanged with their elements and the Fermi level at mid-gap in the material that each member names", "methods_and_checks": [{"for": ["50%: a vacancy of O, with Si₀.₅Ge₀.₅"], "about": "Plane-wave PAW DFT, with waves that fade out about a cutoff of 510 eV and end at 561, the one k-point (¼, ¼, ¼) and 0.01 eV of Gaussian smearing. The meta-GGA r²SCAN and the screened hybrid HSE06 each relaxed all the atoms, at a fixed lattice. The learned potential PET-MAD proposed the forms. Each defect is in its lowest held charge, and a group such as OH is whole unless a note says otherwise. A layer's band edges are calculated apart, in the same functional on a k-mesh, and lined up by the potential at its inner atoms. They are the bulk material's, and lack a thin layer's confinement, though a monolayer's are those of the lone sheet. A crystal's have r²SCAN's shift from spin–orbit coupling, which nothing else has, and a glass's lie in the tails of its bands. Against 10 measured activation energies of H₂'s reaction with dangling bonds and of the H's loss, with zero-point terms, HSE06 was 0.35 eV off on average (16% of their size). That missed our marks, but beat predicting no change between like cases. The others' mean misses were: HISS 0.36 eV (17%), r²SCAN 0.39 eV (18%). At the Si and Ge of a channel, its barriers counted from H₂ in the gas were on average 0.33 eV too low (21%), and its energies to free an H atom 0.48 eV too high (18%). Some of the measured barriers count from H₂ dissolved in the oxide, which could move that first error by 0.1 eV (6%) either way. Those are all in Si, SiGe, SiC or SiO₂, and no other material's, passivant's or step's energy was checked. r²SCAN's anharmonic X–H stretches were on average 2.6% from 12 measured ones, some of them on free surfaces. That failed our check, as it did no better between like cases than predicting no change. Against 10 measured levels of dangling bonds at Si and SiC under SiO₂, HSE06 was 0.58 eV off on average (28% of the gap). That failed our check, as it did no better between like cases than predicting no change. On Si its +1/0 levels were on average 0.31 eV too low (28%), and its 0/−1 levels 0.13 eV too high (12%). On SiC those of a C adatom over a second-layer C, which may not be the measured centre, were 2.01 eV too high (62%). Against 46 measured levels of main-group defects in bulk crystals, placed in the middle of such stacks' channels, HSE06 gave a value for 43, and was 0.13 eV off on average (7% of the gap). That missed our marks, but beat predicting no change between like cases. Against 24 measured levels of transition metals placed likewise, HSE06 was 0.18 eV off on average (13% of the gap). That passed our check. Against 9 measured levels in insulators, which are less surely assigned, HSE06 gave a value for 7, and was 0.54 eV off on average (8% of the insulator's calculated gap), mostly too low. That missed our marks, but beat predicting no change between like cases. Against 36 measured valence offsets at insulators, HSE06 was 0.73 eV off on average (36% of their size), mostly too low. That missed our marks, but beat predicting no change between like cases. HSE06's isotropic hyperfine couplings were a median of 22% from 9 measured ones. That missed our marks, but beat predicting no change between like cases. For SiO₂ on relaxed Si₀.₅Ge₀.₅(001), the HSE06 barrier for electrons from Si₀.₅Ge₀.₅ into amorphous SiO₂, as a mean over its interfaces, is 0.82 eV (27%) under one laboratory's measurement. "}, {"for": ["75%: a vacancy of O, with Si₀.₂₅Ge₀.₇₅"], "about": "Plane-wave PAW DFT, with waves that fade out about a cutoff of 510 eV and end at 561, the one k-point (¼, ¼, ¼) and 0.01 eV of Gaussian smearing. The meta-GGA r²SCAN and the screened hybrid HSE06 each relaxed all the atoms, at a fixed lattice. The learned potential PET-MAD proposed the forms. Each defect is in its lowest held charge, and a group such as OH is whole unless a note says otherwise. A layer's band edges are calculated apart, in the same functional on a k-mesh, and lined up by the potential at its inner atoms. They are the bulk material's, and lack a thin layer's confinement, though a monolayer's are those of the lone sheet. A crystal's have r²SCAN's shift from spin–orbit coupling, which nothing else has, and a glass's lie in the tails of its bands. Against 10 measured activation energies of H₂'s reaction with dangling bonds and of the H's loss, with zero-point terms, HSE06 was 0.35 eV off on average (16% of their size). That missed our marks, but beat predicting no change between like cases. The others' mean misses were: HISS 0.36 eV (17%), r²SCAN 0.39 eV (18%). At the Si and Ge of a channel, its barriers counted from H₂ in the gas were on average 0.33 eV too low (21%), and its energies to free an H atom 0.48 eV too high (18%). Some of the measured barriers count from H₂ dissolved in the oxide, which could move that first error by 0.1 eV (6%) either way. Those are all in Si, SiGe, SiC or SiO₂, and no other material's, passivant's or step's energy was checked. r²SCAN's anharmonic X–H stretches were on average 2.6% from 12 measured ones, some of them on free surfaces. That failed our check, as it did no better between like cases than predicting no change. Against 10 measured levels of dangling bonds at Si and SiC under SiO₂, HSE06 was 0.58 eV off on average (28% of the gap). That failed our check, as it did no better between like cases than predicting no change. On Si its +1/0 levels were on average 0.31 eV too low (28%), and its 0/−1 levels 0.13 eV too high (12%). On SiC those of a C adatom over a second-layer C, which may not be the measured centre, were 2.01 eV too high (62%). Against 46 measured levels of main-group defects in bulk crystals, placed in the middle of such stacks' channels, HSE06 gave a value for 43, and was 0.13 eV off on average (7% of the gap). That missed our marks, but beat predicting no change between like cases. Against 24 measured levels of transition metals placed likewise, HSE06 was 0.18 eV off on average (13% of the gap). That passed our check. Against 9 measured levels in insulators, which are less surely assigned, HSE06 gave a value for 7, and was 0.54 eV off on average (8% of the insulator's calculated gap), mostly too low. That missed our marks, but beat predicting no change between like cases. Against 36 measured valence offsets at insulators, HSE06 was 0.73 eV off on average (36% of their size), mostly too low. That missed our marks, but beat predicting no change between like cases. HSE06's isotropic hyperfine couplings were a median of 22% from 9 measured ones. That missed our marks, but beat predicting no change between like cases. For SiO₂ on relaxed Si₀.₂₅Ge₀.₇₅(001), the HSE06 barrier for electrons from Si₀.₂₅Ge₀.₇₅ into amorphous SiO₂, as a mean over its interfaces, is 0.81 eV (26%) under one laboratory's measurement. On SiO₂ on relaxed Si₀.₂₅Ge₀.₇₅(001): The alloy's order has two planes of pure Ge and two of half Ge in turn, which a trend with depth will follow."}], "members": [{"member": "50%: a vacancy of O, with Si₀.₅Ge₀.₅", "note": "In HSE06's charge +2 the passivant has left the vacancy's neighbours, and bonds only to O150 and O201. That charge's energies and levels are those of the open vacancy with the passivant beside it. In HSE06's charge +1 the passivant has left the vacancy's neighbours, and bonds only to O150 and O201. That charge's energies and levels are those of the open vacancy with the passivant beside it.", "HSE06": 0.05, "HISS": -0.07, "r²SCAN": 0.03}, {"member": "75%: a vacancy of O, with Si₀.₂₅Ge₀.₇₅", "note": "In HSE06's charge +2 the passivant has left the vacancy's neighbours, and bonds only to O150 and O201. That charge's energies and levels are those of the open vacancy with the passivant beside it. In HSE06's charge +1 the passivant has left the vacancy's neighbours, and bonds only to O150 and O201. That charge's energies and levels are those of the open vacancy with the passivant beside it.", "HSE06": 0.0, "HISS": -0.13, "r²SCAN": -0.02}], "agreement": {"margin": 0.05, "all methods": {"on_each_member's_sign": {"agree": 0, "disagree": 0, "too_close_to_tell": 2}, "on_each_pair's_order": {"agree": 0, "disagree": 0, "too_close_to_tell": 1}}, "HISS against HSE06": {"on_each_member's_sign": {"agree": 0, "disagree": 0, "too_close_to_tell": 2}, "on_each_pair's_order": {"agree": 0, "disagree": 0, "too_close_to_tell": 1}, "mean_difference": -0.125, "mean_absolute_difference_as_percent_of_the_mean_size": null, "mean_absolute_difference_in_changes_between_members_as_percent_of_their_mean_size": null}, "r²SCAN against HSE06": {"on_each_member's_sign": {"agree": 0, "disagree": 0, "too_close_to_tell": 2}, "on_each_pair's_order": {"agree": 0, "disagree": 0, "too_close_to_tell": 1}, "mean_difference": -0.02, "mean_absolute_difference_as_percent_of_the_mean_size": null, "mean_absolute_difference_in_changes_between_members_as_percent_of_their_mean_size": null}}}, {"quantity": "the level +2/+1 with the passivant, in eV over the valence edge of the material that each member names", "methods_and_checks": [{"for": ["50%: a vacancy of O, with Si₀.₅Ge₀.₅"], "about": "Plane-wave PAW DFT, with waves that fade out about a cutoff of 510 eV and end at 561, the one k-point (¼, ¼, ¼) and 0.01 eV of Gaussian smearing. The meta-GGA r²SCAN and the screened hybrid HSE06 each relaxed all the atoms, at a fixed lattice. The learned potential PET-MAD proposed the forms. Each defect is in its lowest held charge, and a group such as OH is whole unless a note says otherwise. A layer's band edges are calculated apart, in the same functional on a k-mesh, and lined up by the potential at its inner atoms. They are the bulk material's, and lack a thin layer's confinement, though a monolayer's are those of the lone sheet. A crystal's have r²SCAN's shift from spin–orbit coupling, which nothing else has, and a glass's lie in the tails of its bands. Against 10 measured activation energies of H₂'s reaction with dangling bonds and of the H's loss, with zero-point terms, HSE06 was 0.35 eV off on average (16% of their size). That missed our marks, but beat predicting no change between like cases. The others' mean misses were: HISS 0.36 eV (17%), r²SCAN 0.39 eV (18%). At the Si and Ge of a channel, its barriers counted from H₂ in the gas were on average 0.33 eV too low (21%), and its energies to free an H atom 0.48 eV too high (18%). Some of the measured barriers count from H₂ dissolved in the oxide, which could move that first error by 0.1 eV (6%) either way. Those are all in Si, SiGe, SiC or SiO₂, and no other material's, passivant's or step's energy was checked. r²SCAN's anharmonic X–H stretches were on average 2.6% from 12 measured ones, some of them on free surfaces. That failed our check, as it did no better between like cases than predicting no change. Against 10 measured levels of dangling bonds at Si and SiC under SiO₂, HSE06 was 0.58 eV off on average (28% of the gap). That failed our check, as it did no better between like cases than predicting no change. On Si its +1/0 levels were on average 0.31 eV too low (28%), and its 0/−1 levels 0.13 eV too high (12%). On SiC those of a C adatom over a second-layer C, which may not be the measured centre, were 2.01 eV too high (62%). Against 46 measured levels of main-group defects in bulk crystals, placed in the middle of such stacks' channels, HSE06 gave a value for 43, and was 0.13 eV off on average (7% of the gap). That missed our marks, but beat predicting no change between like cases. Against 24 measured levels of transition metals placed likewise, HSE06 was 0.18 eV off on average (13% of the gap). That passed our check. Against 9 measured levels in insulators, which are less surely assigned, HSE06 gave a value for 7, and was 0.54 eV off on average (8% of the insulator's calculated gap), mostly too low. That missed our marks, but beat predicting no change between like cases. Against 36 measured valence offsets at insulators, HSE06 was 0.73 eV off on average (36% of their size), mostly too low. That missed our marks, but beat predicting no change between like cases. HSE06's isotropic hyperfine couplings were a median of 22% from 9 measured ones. That missed our marks, but beat predicting no change between like cases. For SiO₂ on relaxed Si₀.₅Ge₀.₅(001), the HSE06 barrier for electrons from Si₀.₅Ge₀.₅ into amorphous SiO₂, as a mean over its interfaces, is 0.82 eV (27%) under one laboratory's measurement. "}, {"for": ["75%: a vacancy of O, with Si₀.₂₅Ge₀.₇₅"], "about": "Plane-wave PAW DFT, with waves that fade out about a cutoff of 510 eV and end at 561, the one k-point (¼, ¼, ¼) and 0.01 eV of Gaussian smearing. The meta-GGA r²SCAN and the screened hybrid HSE06 each relaxed all the atoms, at a fixed lattice. The learned potential PET-MAD proposed the forms. Each defect is in its lowest held charge, and a group such as OH is whole unless a note says otherwise. A layer's band edges are calculated apart, in the same functional on a k-mesh, and lined up by the potential at its inner atoms. They are the bulk material's, and lack a thin layer's confinement, though a monolayer's are those of the lone sheet. A crystal's have r²SCAN's shift from spin–orbit coupling, which nothing else has, and a glass's lie in the tails of its bands. Against 10 measured activation energies of H₂'s reaction with dangling bonds and of the H's loss, with zero-point terms, HSE06 was 0.35 eV off on average (16% of their size). That missed our marks, but beat predicting no change between like cases. The others' mean misses were: HISS 0.36 eV (17%), r²SCAN 0.39 eV (18%). At the Si and Ge of a channel, its barriers counted from H₂ in the gas were on average 0.33 eV too low (21%), and its energies to free an H atom 0.48 eV too high (18%). Some of the measured barriers count from H₂ dissolved in the oxide, which could move that first error by 0.1 eV (6%) either way. Those are all in Si, SiGe, SiC or SiO₂, and no other material's, passivant's or step's energy was checked. r²SCAN's anharmonic X–H stretches were on average 2.6% from 12 measured ones, some of them on free surfaces. That failed our check, as it did no better between like cases than predicting no change. Against 10 measured levels of dangling bonds at Si and SiC under SiO₂, HSE06 was 0.58 eV off on average (28% of the gap). That failed our check, as it did no better between like cases than predicting no change. On Si its +1/0 levels were on average 0.31 eV too low (28%), and its 0/−1 levels 0.13 eV too high (12%). On SiC those of a C adatom over a second-layer C, which may not be the measured centre, were 2.01 eV too high (62%). Against 46 measured levels of main-group defects in bulk crystals, placed in the middle of such stacks' channels, HSE06 gave a value for 43, and was 0.13 eV off on average (7% of the gap). That missed our marks, but beat predicting no change between like cases. Against 24 measured levels of transition metals placed likewise, HSE06 was 0.18 eV off on average (13% of the gap). That passed our check. Against 9 measured levels in insulators, which are less surely assigned, HSE06 gave a value for 7, and was 0.54 eV off on average (8% of the insulator's calculated gap), mostly too low. That missed our marks, but beat predicting no change between like cases. Against 36 measured valence offsets at insulators, HSE06 was 0.73 eV off on average (36% of their size), mostly too low. That missed our marks, but beat predicting no change between like cases. HSE06's isotropic hyperfine couplings were a median of 22% from 9 measured ones. That missed our marks, but beat predicting no change between like cases. For SiO₂ on relaxed Si₀.₂₅Ge₀.₇₅(001), the HSE06 barrier for electrons from Si₀.₂₅Ge₀.₇₅ into amorphous SiO₂, as a mean over its interfaces, is 0.81 eV (26%) under one laboratory's measurement. On SiO₂ on relaxed Si₀.₂₅Ge₀.₇₅(001): The alloy's order has two planes of pure Ge and two of half Ge in turn, which a trend with depth will follow."}], "members": [{"member": "50%: a vacancy of O, with Si₀.₅Ge₀.₅", "note": "In HSE06 these two charges are never the lowest together. In HSE06's charge +2 the passivant has left the vacancy's neighbours, and bonds only to O150 and O201. That charge's energies and levels are those of the open vacancy with the passivant beside it. In HSE06's charge +1 the passivant has left the vacancy's neighbours, and bonds only to O150 and O201. That charge's energies and levels are those of the open vacancy with the passivant beside it.", "HSE06": 0.05, "HISS": 0.19, "TASK": -0.5, "r²SCAN": -0.22}, {"member": "75%: a vacancy of O, with Si₀.₂₅Ge₀.₇₅", "note": "In HSE06 these two charges are never the lowest together. In HSE06's charge +2 the passivant has left the vacancy's neighbours, and bonds only to O150 and O201. That charge's energies and levels are those of the open vacancy with the passivant beside it. In HSE06's charge +1 the passivant has left the vacancy's neighbours, and bonds only to O150 and O201. That charge's energies and levels are those of the open vacancy with the passivant beside it.", "HSE06": -0.04, "HISS": 0.08, "TASK": -0.49, "r²SCAN": -0.3}], "agreement": {"margin": 0.05, "HISS against HSE06": {"on_each_member's_sign": {"agree": 0, "disagree": 0, "too_close_to_tell": 2}, "on_each_pair's_order": {"agree": 1, "disagree": 0}, "mean_difference": 0.13, "mean_absolute_difference_as_percent_of_the_mean_size": null, "mean_absolute_difference_in_changes_between_members_as_percent_of_their_mean_size": 22.2}, "TASK against HSE06": {"on_each_member's_sign": {"agree": 0, "disagree": 0, "too_close_to_tell": 2}, "on_each_pair's_order": {"agree": 0, "disagree": 0, "too_close_to_tell": 1}, "mean_difference": -0.5, "mean_absolute_difference_as_percent_of_the_mean_size": null, "mean_absolute_difference_in_changes_between_members_as_percent_of_their_mean_size": 111.1}, "r²SCAN against HSE06": {"on_each_member's_sign": {"agree": 0, "disagree": 0, "too_close_to_tell": 2}, "on_each_pair's_order": {"agree": 1, "disagree": 0}, "mean_difference": -0.265, "mean_absolute_difference_as_percent_of_the_mean_size": null, "mean_absolute_difference_in_changes_between_members_as_percent_of_their_mean_size": 11.1}}}, {"quantity": "the level +2/0 with the passivant, in eV over the valence edge of the material that each member names", "methods_and_checks": [{"for": ["50%: a vacancy of O, with Si₀.₅Ge₀.₅"], "about": "Plane-wave PAW DFT, with waves that fade out about a cutoff of 510 eV and end at 561, the one k-point (¼, ¼, ¼) and 0.01 eV of Gaussian smearing. The meta-GGA r²SCAN and the screened hybrid HSE06 each relaxed all the atoms, at a fixed lattice. The learned potential PET-MAD proposed the forms. Each defect is in its lowest held charge, and a group such as OH is whole unless a note says otherwise. A layer's band edges are calculated apart, in the same functional on a k-mesh, and lined up by the potential at its inner atoms. They are the bulk material's, and lack a thin layer's confinement, though a monolayer's are those of the lone sheet. A crystal's have r²SCAN's shift from spin–orbit coupling, which nothing else has, and a glass's lie in the tails of its bands. Against 10 measured activation energies of H₂'s reaction with dangling bonds and of the H's loss, with zero-point terms, HSE06 was 0.35 eV off on average (16% of their size). That missed our marks, but beat predicting no change between like cases. The others' mean misses were: HISS 0.36 eV (17%), r²SCAN 0.39 eV (18%). At the Si and Ge of a channel, its barriers counted from H₂ in the gas were on average 0.33 eV too low (21%), and its energies to free an H atom 0.48 eV too high (18%). Some of the measured barriers count from H₂ dissolved in the oxide, which could move that first error by 0.1 eV (6%) either way. Those are all in Si, SiGe, SiC or SiO₂, and no other material's, passivant's or step's energy was checked. r²SCAN's anharmonic X–H stretches were on average 2.6% from 12 measured ones, some of them on free surfaces. That failed our check, as it did no better between like cases than predicting no change. Against 10 measured levels of dangling bonds at Si and SiC under SiO₂, HSE06 was 0.58 eV off on average (28% of the gap). That failed our check, as it did no better between like cases than predicting no change. On Si its +1/0 levels were on average 0.31 eV too low (28%), and its 0/−1 levels 0.13 eV too high (12%). On SiC those of a C adatom over a second-layer C, which may not be the measured centre, were 2.01 eV too high (62%). Against 46 measured levels of main-group defects in bulk crystals, placed in the middle of such stacks' channels, HSE06 gave a value for 43, and was 0.13 eV off on average (7% of the gap). That missed our marks, but beat predicting no change between like cases. Against 24 measured levels of transition metals placed likewise, HSE06 was 0.18 eV off on average (13% of the gap). That passed our check. Against 9 measured levels in insulators, which are less surely assigned, HSE06 gave a value for 7, and was 0.54 eV off on average (8% of the insulator's calculated gap), mostly too low. That missed our marks, but beat predicting no change between like cases. Against 36 measured valence offsets at insulators, HSE06 was 0.73 eV off on average (36% of their size), mostly too low. That missed our marks, but beat predicting no change between like cases. HSE06's isotropic hyperfine couplings were a median of 22% from 9 measured ones. That missed our marks, but beat predicting no change between like cases. For SiO₂ on relaxed Si₀.₅Ge₀.₅(001), the HSE06 barrier for electrons from Si₀.₅Ge₀.₅ into amorphous SiO₂, as a mean over its interfaces, is 0.82 eV (27%) under one laboratory's measurement. "}, {"for": ["75%: a vacancy of O, with Si₀.₂₅Ge₀.₇₅"], "about": "Plane-wave PAW DFT, with waves that fade out about a cutoff of 510 eV and end at 561, the one k-point (¼, ¼, ¼) and 0.01 eV of Gaussian smearing. The meta-GGA r²SCAN and the screened hybrid HSE06 each relaxed all the atoms, at a fixed lattice. The learned potential PET-MAD proposed the forms. Each defect is in its lowest held charge, and a group such as OH is whole unless a note says otherwise. A layer's band edges are calculated apart, in the same functional on a k-mesh, and lined up by the potential at its inner atoms. They are the bulk material's, and lack a thin layer's confinement, though a monolayer's are those of the lone sheet. A crystal's have r²SCAN's shift from spin–orbit coupling, which nothing else has, and a glass's lie in the tails of its bands. Against 10 measured activation energies of H₂'s reaction with dangling bonds and of the H's loss, with zero-point terms, HSE06 was 0.35 eV off on average (16% of their size). That missed our marks, but beat predicting no change between like cases. The others' mean misses were: HISS 0.36 eV (17%), r²SCAN 0.39 eV (18%). At the Si and Ge of a channel, its barriers counted from H₂ in the gas were on average 0.33 eV too low (21%), and its energies to free an H atom 0.48 eV too high (18%). Some of the measured barriers count from H₂ dissolved in the oxide, which could move that first error by 0.1 eV (6%) either way. Those are all in Si, SiGe, SiC or SiO₂, and no other material's, passivant's or step's energy was checked. r²SCAN's anharmonic X–H stretches were on average 2.6% from 12 measured ones, some of them on free surfaces. That failed our check, as it did no better between like cases than predicting no change. Against 10 measured levels of dangling bonds at Si and SiC under SiO₂, HSE06 was 0.58 eV off on average (28% of the gap). That failed our check, as it did no better between like cases than predicting no change. On Si its +1/0 levels were on average 0.31 eV too low (28%), and its 0/−1 levels 0.13 eV too high (12%). On SiC those of a C adatom over a second-layer C, which may not be the measured centre, were 2.01 eV too high (62%). Against 46 measured levels of main-group defects in bulk crystals, placed in the middle of such stacks' channels, HSE06 gave a value for 43, and was 0.13 eV off on average (7% of the gap). That missed our marks, but beat predicting no change between like cases. Against 24 measured levels of transition metals placed likewise, HSE06 was 0.18 eV off on average (13% of the gap). That passed our check. Against 9 measured levels in insulators, which are less surely assigned, HSE06 gave a value for 7, and was 0.54 eV off on average (8% of the insulator's calculated gap), mostly too low. That missed our marks, but beat predicting no change between like cases. Against 36 measured valence offsets at insulators, HSE06 was 0.73 eV off on average (36% of their size), mostly too low. That missed our marks, but beat predicting no change between like cases. HSE06's isotropic hyperfine couplings were a median of 22% from 9 measured ones. That missed our marks, but beat predicting no change between like cases. For SiO₂ on relaxed Si₀.₂₅Ge₀.₇₅(001), the HSE06 barrier for electrons from Si₀.₂₅Ge₀.₇₅ into amorphous SiO₂, as a mean over its interfaces, is 0.81 eV (26%) under one laboratory's measurement. On SiO₂ on relaxed Si₀.₂₅Ge₀.₇₅(001): The alloy's order has two planes of pure Ge and two of half Ge in turn, which a trend with depth will follow."}], "members": [{"member": "50%: a vacancy of O, with Si₀.₅Ge₀.₅", "note": "In HSE06's charge +2 the passivant has left the vacancy's neighbours, and bonds only to O150 and O201. That charge's energies and levels are those of the open vacancy with the passivant beside it. In HSE06's charge +1 the passivant has left the vacancy's neighbours, and bonds only to O150 and O201. That charge's energies and levels are those of the open vacancy with the passivant beside it.", "HSE06": -1.46, "HISS": -1.43, "TASK": -2.24, "r²SCAN": -1.73}, {"member": "75%: a vacancy of O, with Si₀.₂₅Ge₀.₇₅", "note": "In HSE06's charge +2 the passivant has left the vacancy's neighbours, and bonds only to O150 and O201. That charge's energies and levels are those of the open vacancy with the passivant beside it. In HSE06's charge +1 the passivant has left the vacancy's neighbours, and bonds only to O150 and O201. That charge's energies and levels are those of the open vacancy with the passivant beside it.", "HSE06": -1.54, "HISS": -1.53, "TASK": -2.3, "r²SCAN": -1.81}], "agreement": {"margin": 0.05, "HISS against HSE06": {"on_each_member's_sign": {"agree": 2, "disagree": 0}, "on_each_pair's_order": {"agree": 1, "disagree": 0}, "mean_difference": 0.02, "mean_absolute_difference_as_percent_of_the_mean_size": 1.3, "mean_absolute_difference_in_changes_between_members_as_percent_of_their_mean_size": 25.0}, "TASK against HSE06": {"on_each_member's_sign": {"agree": 2, "disagree": 0}, "on_each_pair's_order": {"agree": 1, "disagree": 0}, "mean_difference": -0.77, "mean_absolute_difference_as_percent_of_the_mean_size": 51.3, "mean_absolute_difference_in_changes_between_members_as_percent_of_their_mean_size": 25.0}, "r²SCAN against HSE06": {"on_each_member's_sign": {"agree": 2, "disagree": 0}, "on_each_pair's_order": {"agree": 1, "disagree": 0}, "mean_difference": -0.27, "mean_absolute_difference_as_percent_of_the_mean_size": 18.0, "mean_absolute_difference_in_changes_between_members_as_percent_of_their_mean_size": 0.0}}}, {"quantity": "the level +1/0 with the passivant, in eV over the valence edge of the material that each member names", "methods_and_checks": [{"for": ["50%: a vacancy of O, with Si₀.₅Ge₀.₅"], "about": "Plane-wave PAW DFT, with waves that fade out about a cutoff of 510 eV and end at 561, the one k-point (¼, ¼, ¼) and 0.01 eV of Gaussian smearing. The meta-GGA r²SCAN and the screened hybrid HSE06 each relaxed all the atoms, at a fixed lattice. The learned potential PET-MAD proposed the forms. Each defect is in its lowest held charge, and a group such as OH is whole unless a note says otherwise. A layer's band edges are calculated apart, in the same functional on a k-mesh, and lined up by the potential at its inner atoms. They are the bulk material's, and lack a thin layer's confinement, though a monolayer's are those of the lone sheet. A crystal's have r²SCAN's shift from spin–orbit coupling, which nothing else has, and a glass's lie in the tails of its bands. Against 10 measured activation energies of H₂'s reaction with dangling bonds and of the H's loss, with zero-point terms, HSE06 was 0.35 eV off on average (16% of their size). That missed our marks, but beat predicting no change between like cases. The others' mean misses were: HISS 0.36 eV (17%), r²SCAN 0.39 eV (18%). At the Si and Ge of a channel, its barriers counted from H₂ in the gas were on average 0.33 eV too low (21%), and its energies to free an H atom 0.48 eV too high (18%). Some of the measured barriers count from H₂ dissolved in the oxide, which could move that first error by 0.1 eV (6%) either way. Those are all in Si, SiGe, SiC or SiO₂, and no other material's, passivant's or step's energy was checked. r²SCAN's anharmonic X–H stretches were on average 2.6% from 12 measured ones, some of them on free surfaces. That failed our check, as it did no better between like cases than predicting no change. Against 10 measured levels of dangling bonds at Si and SiC under SiO₂, HSE06 was 0.58 eV off on average (28% of the gap). That failed our check, as it did no better between like cases than predicting no change. On Si its +1/0 levels were on average 0.31 eV too low (28%), and its 0/−1 levels 0.13 eV too high (12%). On SiC those of a C adatom over a second-layer C, which may not be the measured centre, were 2.01 eV too high (62%). Against 46 measured levels of main-group defects in bulk crystals, placed in the middle of such stacks' channels, HSE06 gave a value for 43, and was 0.13 eV off on average (7% of the gap). That missed our marks, but beat predicting no change between like cases. Against 24 measured levels of transition metals placed likewise, HSE06 was 0.18 eV off on average (13% of the gap). That passed our check. Against 9 measured levels in insulators, which are less surely assigned, HSE06 gave a value for 7, and was 0.54 eV off on average (8% of the insulator's calculated gap), mostly too low. That missed our marks, but beat predicting no change between like cases. Against 36 measured valence offsets at insulators, HSE06 was 0.73 eV off on average (36% of their size), mostly too low. That missed our marks, but beat predicting no change between like cases. HSE06's isotropic hyperfine couplings were a median of 22% from 9 measured ones. That missed our marks, but beat predicting no change between like cases. For SiO₂ on relaxed Si₀.₅Ge₀.₅(001), the HSE06 barrier for electrons from Si₀.₅Ge₀.₅ into amorphous SiO₂, as a mean over its interfaces, is 0.82 eV (27%) under one laboratory's measurement. "}, {"for": ["75%: a vacancy of O, with Si₀.₂₅Ge₀.₇₅"], "about": "Plane-wave PAW DFT, with waves that fade out about a cutoff of 510 eV and end at 561, the one k-point (¼, ¼, ¼) and 0.01 eV of Gaussian smearing. The meta-GGA r²SCAN and the screened hybrid HSE06 each relaxed all the atoms, at a fixed lattice. The learned potential PET-MAD proposed the forms. Each defect is in its lowest held charge, and a group such as OH is whole unless a note says otherwise. A layer's band edges are calculated apart, in the same functional on a k-mesh, and lined up by the potential at its inner atoms. They are the bulk material's, and lack a thin layer's confinement, though a monolayer's are those of the lone sheet. A crystal's have r²SCAN's shift from spin–orbit coupling, which nothing else has, and a glass's lie in the tails of its bands. Against 10 measured activation energies of H₂'s reaction with dangling bonds and of the H's loss, with zero-point terms, HSE06 was 0.35 eV off on average (16% of their size). That missed our marks, but beat predicting no change between like cases. The others' mean misses were: HISS 0.36 eV (17%), r²SCAN 0.39 eV (18%). At the Si and Ge of a channel, its barriers counted from H₂ in the gas were on average 0.33 eV too low (21%), and its energies to free an H atom 0.48 eV too high (18%). Some of the measured barriers count from H₂ dissolved in the oxide, which could move that first error by 0.1 eV (6%) either way. Those are all in Si, SiGe, SiC or SiO₂, and no other material's, passivant's or step's energy was checked. r²SCAN's anharmonic X–H stretches were on average 2.6% from 12 measured ones, some of them on free surfaces. That failed our check, as it did no better between like cases than predicting no change. Against 10 measured levels of dangling bonds at Si and SiC under SiO₂, HSE06 was 0.58 eV off on average (28% of the gap). That failed our check, as it did no better between like cases than predicting no change. On Si its +1/0 levels were on average 0.31 eV too low (28%), and its 0/−1 levels 0.13 eV too high (12%). On SiC those of a C adatom over a second-layer C, which may not be the measured centre, were 2.01 eV too high (62%). Against 46 measured levels of main-group defects in bulk crystals, placed in the middle of such stacks' channels, HSE06 gave a value for 43, and was 0.13 eV off on average (7% of the gap). That missed our marks, but beat predicting no change between like cases. Against 24 measured levels of transition metals placed likewise, HSE06 was 0.18 eV off on average (13% of the gap). That passed our check. Against 9 measured levels in insulators, which are less surely assigned, HSE06 gave a value for 7, and was 0.54 eV off on average (8% of the insulator's calculated gap), mostly too low. That missed our marks, but beat predicting no change between like cases. Against 36 measured valence offsets at insulators, HSE06 was 0.73 eV off on average (36% of their size), mostly too low. That missed our marks, but beat predicting no change between like cases. HSE06's isotropic hyperfine couplings were a median of 22% from 9 measured ones. That missed our marks, but beat predicting no change between like cases. For SiO₂ on relaxed Si₀.₂₅Ge₀.₇₅(001), the HSE06 barrier for electrons from Si₀.₂₅Ge₀.₇₅ into amorphous SiO₂, as a mean over its interfaces, is 0.81 eV (26%) under one laboratory's measurement. On SiO₂ on relaxed Si₀.₂₅Ge₀.₇₅(001): The alloy's order has two planes of pure Ge and two of half Ge in turn, which a trend with depth will follow."}], "members": [{"member": "50%: a vacancy of O, with Si₀.₅Ge₀.₅", "note": "In HSE06 these two charges are never the lowest together. In HSE06's charge +2 the passivant has left the vacancy's neighbours, and bonds only to O150 and O201. That charge's energies and levels are those of the open vacancy with the passivant beside it. In HSE06's charge +1 the passivant has left the vacancy's neighbours, and bonds only to O150 and O201. That charge's energies and levels are those of the open vacancy with the passivant beside it.", "HSE06": -2.97, "HISS": -3.05, "TASK": -3.98, "r²SCAN": -3.24}, {"member": "75%: a vacancy of O, with Si₀.₂₅Ge₀.₇₅", "note": "In HSE06 these two charges are never the lowest together. In HSE06's charge +2 the passivant has left the vacancy's neighbours, and bonds only to O150 and O201. That charge's energies and levels are those of the open vacancy with the passivant beside it. In HSE06's charge +1 the passivant has left the vacancy's neighbours, and bonds only to O150 and O201. That charge's energies and levels are those of the open vacancy with the passivant beside it.", "HSE06": -3.05, "HISS": -3.15, "TASK": -4.11, "r²SCAN": -3.31}], "agreement": {"margin": 0.05, "HISS against HSE06": {"on_each_member's_sign": {"agree": 2, "disagree": 0}, "on_each_pair's_order": {"agree": 1, "disagree": 0}, "mean_difference": -0.09, "mean_absolute_difference_as_percent_of_the_mean_size": 3.0, "mean_absolute_difference_in_changes_between_members_as_percent_of_their_mean_size": 25.0}, "TASK against HSE06": {"on_each_member's_sign": {"agree": 2, "disagree": 0}, "on_each_pair's_order": {"agree": 1, "disagree": 0}, "mean_difference": -1.04, "mean_absolute_difference_as_percent_of_the_mean_size": 34.4, "mean_absolute_difference_in_changes_between_members_as_percent_of_their_mean_size": 62.5}, "r²SCAN against HSE06": {"on_each_member's_sign": {"agree": 2, "disagree": 0}, "on_each_pair's_order": {"agree": 1, "disagree": 0}, "mean_difference": -0.265, "mean_absolute_difference_as_percent_of_the_mean_size": 8.8, "mean_absolute_difference_in_changes_between_members_as_percent_of_their_mean_size": 12.5}}}]}